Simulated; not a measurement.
{"series": "Wet etching by HF, with 1 further water molecule: SiF₃ bound to SiH₃ through a bridge", "what_changes": "the bridge", "about": "These values are gathered from the members' own records, and the series may have further members that aren't given here. A pair of members is compared in the methods that have both. The methods disagree on it if two put it in opposite orders, each by more than any stated margin, and it's otherwise too close to tell if one is within that margin. Signs are counted likewise. A percentage is null where the mean size is within the margin. Agreement between methods doesn't show that they're right.", "quantities": [{"quantity": "the free-energy barrier at 25 °C, in kJ/mol, as the largest rise from the separate reactants, their complex or an intermediate", "methods_and_checks": ["Each cluster is a free molecule, whose name gives the bond that breaks after a dash, or as atoms 1 and 2 of its SMILES, and one step's rate isn't a film's etch rate. The functionals' values are def2-TZVPD single points by PySCF 2.15.1, in SMD water unless another continuum is named, on B3LYP-D4's structures, which a learned potential proposed, and with B3LYP-D4's vibrations. Any CCSD(T) is Psi4 1.11's DLPNO, with MP2's correction to the basis limit and ωB97M-V's solvation. The separate reactants are the cluster alone, and the etchant with its waters, each at 1 mol/L but for water, which is pure. Every method's barrier is along the path whose top is the lowest found by ωB97M-V, though it may start from a minimum beside that path, and every method's highest free energy is on that same path, which needn't be the lowest by the other methods. These calculations missed their check against measurements. ωB97M-V's barriers are 13 kJ/mol (17%) off on average for molecules in water, and order 49 of 53 clearly different pairs rightly, but its differences are about as far off as the measured ones are large. Against films' etch rates it's 27 kJ/mol (30%) off for Si, Ge and their compounds, and 44 (54%) too low for metals' oxides. It orders only 24 of 35 clear pairs of films rightly, and wrongly makes nitride faster than silica in dilute HF, and Ge slower than Si in H₂O₂."], "members": [{"member": "SiF₃–OSiH₃", "note": "Associative. Its record lists a doubt.", "ωB97M-V": 58.4, "PBE0-D3(BJ)": 66.2, "r²SCAN-D4": 55.9, "LC-ωPBE-D3(BJ)": 63.7, "CCSD(T)": 68.1, "ωB97M-V in C-PCM": 82.8}, {"member": "SiF₃–NHSiH₃", "note": "Associative. Its record lists a doubt.", "ωB97M-V": 50.6, "PBE0-D3(BJ)": 52.3, "r²SCAN-D4": 48.6, "LC-ωPBE-D3(BJ)": 56.0, "CCSD(T)": 56.3, "ωB97M-V in C-PCM": 64.5}, {"member": "SiF₃–N(SiH₃)₂", "note": "Associative.", "ωB97M-V": 59.8, "PBE0-D3(BJ)": 66.8, "r²SCAN-D4": 56.2, "LC-ωPBE-D3(BJ)": 63.5, "CCSD(T)": 71.7, "ωB97M-V in C-PCM": 78.7}], "agreement": {"margin": 4.0, "all methods": {"on_each_member's_sign": {"agree": 3, "disagree": 0}, "on_each_pair's_order": {"agree": 2, "disagree": 0, "too_close_to_tell": 1}}, "PBE0-D3(BJ) against ωB97M-V": {"on_each_member's_sign": {"agree": 3, "disagree": 0}, "on_each_pair's_order": {"agree": 2, "disagree": 0, "too_close_to_tell": 1}, "mean_difference": 5.5, "mean_absolute_difference_as_percent_of_the_mean_size": 9.8, "mean_absolute_difference_in_changes_between_members_as_percent_of_their_mean_size": 66.3}, "r²SCAN-D4 against ωB97M-V": {"on_each_member's_sign": {"agree": 3, "disagree": 0}, "on_each_pair's_order": {"agree": 2, "disagree": 0, "too_close_to_tell": 1}, "mean_difference": -2.7, "mean_absolute_difference_as_percent_of_the_mean_size": 4.8, "mean_absolute_difference_in_changes_between_members_as_percent_of_their_mean_size": 17.4}, "LC-ωPBE-D3(BJ) against ωB97M-V": {"on_each_member's_sign": {"agree": 3, "disagree": 0}, "on_each_pair's_order": {"agree": 2, "disagree": 0, "too_close_to_tell": 1}, "mean_difference": 4.8, "mean_absolute_difference_as_percent_of_the_mean_size": 8.5, "mean_absolute_difference_in_changes_between_members_as_percent_of_their_mean_size": 18.5}, "CCSD(T) against ωB97M-V": {"on_each_member's_sign": {"agree": 3, "disagree": 0}, "on_each_pair's_order": {"agree": 2, "disagree": 0, "too_close_to_tell": 1}, "mean_difference": 9.1, "mean_absolute_difference_as_percent_of_the_mean_size": 16.2, "mean_absolute_difference_in_changes_between_members_as_percent_of_their_mean_size": 67.4}, "ωB97M-V in C-PCM against ωB97M-V": {"on_each_member's_sign": {"agree": 3, "disagree": 0}, "on_each_pair's_order": {"agree": 2, "disagree": 0, "too_close_to_tell": 1}, "mean_difference": 19.1, "mean_absolute_difference_as_percent_of_the_mean_size": 33.9, "mean_absolute_difference_in_changes_between_members_as_percent_of_their_mean_size": 114.1}}}, {"quantity": "the path's highest free energy above the separate reactants at 25 °C, in kJ/mol", "methods_and_checks": ["Each cluster is a free molecule, whose name gives the bond that breaks after a dash, or as atoms 1 and 2 of its SMILES, and one step's rate isn't a film's etch rate. The functionals' values are def2-TZVPD single points by PySCF 2.15.1, in SMD water unless another continuum is named, on B3LYP-D4's structures, which a learned potential proposed, and with B3LYP-D4's vibrations. Any CCSD(T) is Psi4 1.11's DLPNO, with MP2's correction to the basis limit and ωB97M-V's solvation. The separate reactants are the cluster alone, and the etchant with its waters, each at 1 mol/L but for water, which is pure. Every method's barrier is along the path whose top is the lowest found by ωB97M-V, though it may start from a minimum beside that path, and every method's highest free energy is on that same path, which needn't be the lowest by the other methods. These calculations missed their check against measurements. ωB97M-V's barriers are 13 kJ/mol (17%) off on average for molecules in water, and order 49 of 53 clearly different pairs rightly, but its differences are about as far off as the measured ones are large. Against films' etch rates it's 27 kJ/mol (30%) off for Si, Ge and their compounds, and 44 (54%) too low for metals' oxides. It orders only 24 of 35 clear pairs of films rightly, and wrongly makes nitride faster than silica in dilute HF, and Ge slower than Si in H₂O₂."], "members": [{"member": "SiF₃–OSiH₃", "ωB97M-V": 58.4, "PBE0-D3(BJ)": 66.2, "r²SCAN-D4": 55.9, "LC-ωPBE-D3(BJ)": 63.7, "CCSD(T)": 68.1, "ωB97M-V in C-PCM": 82.8}, {"member": "SiF₃–NHSiH₃", "ωB97M-V": 46.5, "PBE0-D3(BJ)": 52.3, "r²SCAN-D4": 41.8, "LC-ωPBE-D3(BJ)": 50.8, "CCSD(T)": 56.3, "ωB97M-V in C-PCM": 64.5}, {"member": "SiF₃–N(SiH₃)₂", "ωB97M-V": 59.8, "PBE0-D3(BJ)": 66.8, "r²SCAN-D4": 56.2, "LC-ωPBE-D3(BJ)": 63.5, "CCSD(T)": 71.7, "ωB97M-V in C-PCM": 78.7}], "agreement": {"margin": 4.0, "all methods": {"on_each_member's_sign": {"agree": 3, "disagree": 0}, "on_each_pair's_order": {"agree": 2, "disagree": 0, "too_close_to_tell": 1}}, "PBE0-D3(BJ) against ωB97M-V": {"on_each_member's_sign": {"agree": 3, "disagree": 0}, "on_each_pair's_order": {"agree": 2, "disagree": 0, "too_close_to_tell": 1}, "mean_difference": 6.87, "mean_absolute_difference_as_percent_of_the_mean_size": 12.5, "mean_absolute_difference_in_changes_between_members_as_percent_of_their_mean_size": 15.0}, "r²SCAN-D4 against ωB97M-V": {"on_each_member's_sign": {"agree": 3, "disagree": 0}, "on_each_pair's_order": {"agree": 2, "disagree": 0, "too_close_to_tell": 1}, "mean_difference": -3.6, "mean_absolute_difference_as_percent_of_the_mean_size": 6.6, "mean_absolute_difference_in_changes_between_members_as_percent_of_their_mean_size": 16.5}, "LC-ωPBE-D3(BJ) against ωB97M-V": {"on_each_member's_sign": {"agree": 3, "disagree": 0}, "on_each_pair's_order": {"agree": 2, "disagree": 0, "too_close_to_tell": 1}, "mean_difference": 4.43, "mean_absolute_difference_as_percent_of_the_mean_size": 8.1, "mean_absolute_difference_in_changes_between_members_as_percent_of_their_mean_size": 12.0}, "CCSD(T) against ωB97M-V": {"on_each_member's_sign": {"agree": 3, "disagree": 0}, "on_each_pair's_order": {"agree": 2, "disagree": 0, "too_close_to_tell": 1}, "mean_difference": 10.5, "mean_absolute_difference_as_percent_of_the_mean_size": 19.1, "mean_absolute_difference_in_changes_between_members_as_percent_of_their_mean_size": 16.5}, "ωB97M-V in C-PCM against ωB97M-V": {"on_each_member's_sign": {"agree": 3, "disagree": 0}, "on_each_pair's_order": {"agree": 2, "disagree": 0, "too_close_to_tell": 1}, "mean_difference": 20.4, "mean_absolute_difference_as_percent_of_the_mean_size": 37.2, "mean_absolute_difference_in_changes_between_members_as_percent_of_their_mean_size": 48.1}}}, {"quantity": "the free energy of the whole reaction with the neutral reagent, between separate molecules with no explicit water at 25 °C, in kJ/mol", "methods_and_checks": ["Each cluster is a free molecule, whose name gives the bond that breaks after a dash, or as atoms 1 and 2 of its SMILES, and one step's rate isn't a film's etch rate. The functionals' values are def2-TZVPD single points by PySCF 2.15.1, in SMD water unless another continuum is named, on B3LYP-D4's structures, which a learned potential proposed, and with B3LYP-D4's vibrations. Any CCSD(T) is Psi4 1.11's DLPNO, with MP2's correction to the basis limit and ωB97M-V's solvation. The separate reactants are the cluster alone, and the etchant with its waters, each at 1 mol/L but for water, which is pure.", "Against eight measured equilibria, ωB97M-V's net reactions are 28 kJ/mol (109%) too favourable for the four in which HF replaces a borate's OH, and 6 (47%) off on average for the rest.", "Against the NBS tables (Wagman et al., J. Phys. Chem. Ref. Data 11, Suppl. 2, 1982), ωB97M-V in SMD hydrates a lone HF 14 kJ/mol (43%) too weakly, and a water 4 kJ/mol (16%) too strongly, which by itself makes the side with HF too high."], "members": [{"member": "SiF₃–OSiH₃", "ωB97M-V": -10.3, "PBE0-D3(BJ)": -9.0, "r²SCAN-D4": -14.7, "LC-ωPBE-D3(BJ)": -5.9, "CCSD(T)": -10.4, "ωB97M-V in C-PCM": -7.1}, {"member": "SiF₃–NHSiH₃", "ωB97M-V": -42.2, "PBE0-D3(BJ)": -39.2, "r²SCAN-D4": -49.1, "LC-ωPBE-D3(BJ)": -36.0, "CCSD(T)": -45.0, "ωB97M-V in C-PCM": -45.2}, {"member": "SiF₃–N(SiH₃)₂", "ωB97M-V": -50.0, "PBE0-D3(BJ)": -47.3, "r²SCAN-D4": -57.0, "LC-ωPBE-D3(BJ)": -43.2, "CCSD(T)": -53.4, "ωB97M-V in C-PCM": -51.4}], "agreement": {"margin": 4.0, "all methods": {"on_each_member's_sign": {"agree": 3, "disagree": 0}, "on_each_pair's_order": {"agree": 3, "disagree": 0}}, "PBE0-D3(BJ) against ωB97M-V": {"on_each_member's_sign": {"agree": 3, "disagree": 0}, "on_each_pair's_order": {"agree": 3, "disagree": 0}, "mean_difference": 2.33, "mean_absolute_difference_as_percent_of_the_mean_size": 6.8, "mean_absolute_difference_in_changes_between_members_as_percent_of_their_mean_size": 4.3}, "r²SCAN-D4 against ωB97M-V": {"on_each_member's_sign": {"agree": 3, "disagree": 0}, "on_each_pair's_order": {"agree": 3, "disagree": 0}, "mean_difference": -6.1, "mean_absolute_difference_as_percent_of_the_mean_size": 17.9, "mean_absolute_difference_in_changes_between_members_as_percent_of_their_mean_size": 6.5}, "LC-ωPBE-D3(BJ) against ωB97M-V": {"on_each_member's_sign": {"agree": 3, "disagree": 0}, "on_each_pair's_order": {"agree": 3, "disagree": 0}, "mean_difference": 5.8, "mean_absolute_difference_as_percent_of_the_mean_size": 17.0, "mean_absolute_difference_in_changes_between_members_as_percent_of_their_mean_size": 6.0}, "CCSD(T) against ωB97M-V": {"on_each_member's_sign": {"agree": 3, "disagree": 0}, "on_each_pair's_order": {"agree": 3, "disagree": 0}, "mean_difference": -2.1, "mean_absolute_difference_as_percent_of_the_mean_size": 6.1, "mean_absolute_difference_in_changes_between_members_as_percent_of_their_mean_size": 8.3}, "ωB97M-V in C-PCM against ωB97M-V": {"on_each_member's_sign": {"agree": 3, "disagree": 0}, "on_each_pair's_order": {"agree": 3, "disagree": 0}, "mean_difference": -0.4, "mean_absolute_difference_as_percent_of_the_mean_size": 7.4, "mean_absolute_difference_in_changes_between_members_as_percent_of_their_mean_size": 15.6}}}]}